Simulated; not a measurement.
{"formula": "CsCuS4", "space_group": "P2_12_12_1", "property": "large polarons", "method": {"name": "r²SCAN+rVV10, by Fröhlich's model and Feynman's solution of it, from the band masses, the Born charges and the vibrations at Γ, with the response to a field in r²SCAN", "program": "dft", "known_error": "In our tests on six simple semiconductors and halides, the electrons' coupling lay within 20% of the value that follows from measurements in five (listed by Devreese, arXiv:cond-mat/0004497) and was half of it in CuCl (whose measured phonon we took from memory), and holes, edges of d or f bands and compounds of Pb, Bi or Po weren't tested."}, "notes": ["Masses are in electron masses, at the polar phonons' energy from each band edge, and α is the Fröhlich coupling. The model leaves out short-range forces, which can trap a carrier whatever its α.", "Here k is in the reciprocal vectors of the cell that is given.", "The remaining notes are on the crystal's structure and ground state.", "r²SCAN+rVV10 puts Cu's and Ag's filled d levels too high, so such a compound's gap is typically 0.6 to 1.1 eV too narrow, and can close."], "caution": "Some of these results are doubtful; see the notes after them.", "values": {"electron_frohlich_coupling": null, "electron_polaron_binding_meV": null, "electron_polaron_mass_m_e": null, "hole_frohlich_coupling": null, "hole_polaron_binding_meV": null, "hole_polaron_mass_m_e": null, "mean_longitudinal_polar_phonon_meV": null}, "structure": {"cell": {"a": 5.208, "b": 8.713, "c": 13.472}, "sites": [["Cs", "4a", 0.1633, 0.0713, 0.3353], ["Cu", "4a", 0.0338, 0.1423, 0.0623], ["S", "4a", 0.0682, 0.568, 0.9239], ["S", "4a", 0.1212, 0.706, 0.5926], ["S", "4a", 0.1506, 0.3597, 0.8486], ["S", "4a", 0.1818, 0.9007, 0.0963]], "relaxed_in": "r²SCAN+rVV10", "starting_structure": "a measured one from the Crystallography Open Database"}, "ground_state": {"method": "r²SCAN+rVV10", "program": "dft", "energy_above_hull_meV_per_atom": 5, "magnetic_order": "none"}, "notes_on_the_results": {"notes": ["A polar vibration is so soft that the coupling depends on small errors in the forces. The lowest polar one lies at 22 cm⁻¹, and its kinetic energy is 40% Cs, 39% S and 21% Cu. Adding (2.5 meV)² to the square of each vibration's energy changes the coupling by more than our limit of 8%.", "ε∞ is 5.04 and ε₀ is 6.87, and 1/ε∞ − 1/ε₀, as a mean over directions, is 0.0553. The longitudinal polar modes that screen most lie between 7 and 33 meV. One mean stands for them only roughly. Of all this, only ε∞ counts as a value.", "Electrons, at the zone-boundary point k = (0.5, 0.5, 0): the conductivity mass is 1.5, and α uses ⟨√m⟩² = 4.4, over 4 bands. Summed over the polar modes, α is 4.33, and with a mean phonon of 13 meV the length √(ħ/2mω) is 8.1 Å. The polaron is bound by 60.7 meV, and its mass is 8.4. With the band's anisotropy, the coupling is taken to add to the polaron's mass as α = 5.64 would in a round band. The bands' mixing, which is left out, would make the polaron heavier. By direction and band, the masses run from about 0.26 to 97 or more, so one mass stands for them only roughly. The polaron's mass is unsure, since at so strong a coupling it rises steeply with any error in α, and the carrier may trap itself. None of these numbers for the electrons counts as a value, since they rest on that soft vibration, and since in some directions their band turns back short of the energy at which its mass is fitted, which can make the conductivity mass several times too light, and since in r²SCAN+rVV10 another valley at a point near k = (0, 0.41, 0), or a flat stretch of the band, lies within 0.05 eV of their edge, and the model leaves that out.", "Holes, at a point near k = (0.36, 0.02, 0): the conductivity mass is 3.3, and α uses ⟨√m⟩² = 4.5, over 2 bands. Summed over the polar modes, α is 4.27, and with a mean phonon of 13 meV the length √(ħ/2mω) is 8.0 Å. The polaron is bound by 59.8 meV, and its mass is 17. With the band's anisotropy, the coupling is taken to add to the polaron's mass as α = 5.57 would in a round band. The bands' mixing, which is left out, would make the polaron heavier. By direction and band, the masses run from about 1.4 to 36 or more, so one mass stands for them only roughly. The polaron's mass is unsure, since at so strong a coupling it rises steeply with any error in α, and the carrier may trap itself. None of these numbers for the holes counts as a value, since they rest on that soft vibration."]}, "run_times": {"this_property": ["r²SCAN+rVV10 finite-difference Γ-point phonons with their ground state (24 atoms, 30 k-points): 5.9 min on 16 vCPUs (Intel Xeon).", "r²SCAN DFPT permittivity and Born charges with their ground state (24 atoms, 30 k-points, further k-points of its own for the field's response): 71 s on 16 vCPUs (AMD EPYC).", "r²SCAN+rVV10 single point with band energies, 4 runs (24 atoms, 16 k-points): from 13 s (bands at 10 k-points) to 1.8 min (bands at 196 k-points) on 16 vCPUs (Intel Xeon), summing to 3.0 min.", "r²SCAN+rVV10 single point with band energies (24 atoms, 16 k-points, bands at 5 k-points): 20 s on 4 vCPUs (Intel Xeon).", "Together these used 2.7 vCPU-hours."]}}